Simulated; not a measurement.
{"formula": "MgGaAlS4", "space_group": "Imma", "property": "electric field gradients and quadrupole couplings", "method": {"name": "r²SCAN", "program": "dft", "known_error": "In our tests on 74 crystals, 83 quadrupole couplings of various elements lay typically 10% from the measured ones, and within 25% four times in five, though small ones can be far off."}, "notes": ["The gradients are for atoms at rest. Vzz is the tensor's principal value of largest size. A coupling is the size of eQVzz/h, for the isotope's tabulated quadrupole moment Q (Stone, IAEA, INDC(NDS)-0833, 2021). A site's number counts its element's sites in the structure's order.", "The remaining notes are on the crystal's structure and ground state.", "The gap in r²SCAN is typically 20 to 30% too narrow, by our tests."], "caution": "Some of these results are doubtful; see the notes after them.", "values": {"sites": {"Mg": {"Vzz_1e21_V_per_m2": -0.35, "asymmetry": 0.94, "isotope": "25Mg", "quadrupole_coupling_size_MHz": 1.68, "highest_NQR_line_MHz": 0.447}, "Ga": {"Vzz_1e21_V_per_m2": -2.15, "asymmetry": 1.0, "isotope": "69Ga", "quadrupole_coupling_size_MHz": 8.88, "highest_NQR_line_MHz": 5.13}, "Al": {"Vzz_1e21_V_per_m2": -0.92, "asymmetry": 0.25, "Vzz_axis": "towards a neighbouring S", "isotope": "27Al", "quadrupole_coupling_size_MHz": 3.27, "highest_NQR_line_MHz": 0.969}, "S1": {"Vzz_1e21_V_per_m2": 11.9, "asymmetry": 0.53, "isotope": "33S", "quadrupole_coupling_size_MHz": 19.9, "highest_NQR_line_MHz": 10.4}, "S2": {"Vzz_1e21_V_per_m2": 10.2, "asymmetry": 0.76, "isotope": "33S", "quadrupole_coupling_size_MHz": 17.1, "highest_NQR_line_MHz": 9.34}}}, "structure": {"cell": {"a": 7.135, "b": 7.245, "c": 10.152}, "sites": [["Mg", "4c", 0.25, 0.25, 0.25], ["Ga", "4e", 0, 0.25, 0.6367], ["Al", "4a", 0, 0, 0], ["S", "8h", 0, 0.0083, 0.2361], ["S", "8i", 0.2338, 0.25, 0.0003]], "relaxed_in": "r²SCAN", "starting_structure": "a calculated one from the Alexandria database"}, "ground_state": {"method": "r²SCAN", "program": "dft", "energy_above_hull_meV_per_atom": 42, "magnetic_order": "none"}, "notes_on_the_results": {"notes": ["By Löwdin's projections, Al's p orbital along the axis of Vzz holds 0.59 electrons, and the two across it 0.56 each on average. These counts move charge from anions to cations, so they compare only between sites with like neighbours, and to about 0.03 electron. In our tests an imbalance of under 0.2 electron followed the gradient poorly.", "Where the asymmetry is near 1, Vzz's sign and axis say little."]}, "run_times": {"this_property": ["r²SCAN single point with electric field gradients (14 atoms, 144 k-points): 10 s on 4 vCPUs (AMD EPYC).", "r²SCAN single point (14 atoms, 144 k-points): 16 s on 4 vCPUs (AMD EPYC).", "Together these used 1.7 vCPU-minutes."]}}